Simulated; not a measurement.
{"material": "amorphous Ge₂₄As₁₄Sb₆Te₅₆", "family": "selector and phase-change alloys", "design": {"base": "Te", "second": "Sb", "second_percent": 6, "third": "As", "third_percent": 14, "fourth": "Ge", "fourth_percent": 24}, "nominal_atomic_percent": {"As": 14.0, "Ge": 24.0, "Sb": 6.0, "Te": 56.0}, "method": "A learned potential (a NEP) cooled 6 melts of about 100 atoms (starting temperature 1200 K) at 0.7 K/ps, under 0.3 GPa, and another, PET-MAD, annealed them. r²SCAN+rVV10 then relaxed each glass's atoms and volume at 0 K. The melts were cooled under a load, which was chosen to bring six trial glasses near their measured densities. So fast a quench leaves more disorder than a real glass has, and the composition may really crystallise or unmix. The cells were relaxed in r²SCAN+rVV10 at one k-point, without spin, first by VASP and then more tightly by our DFT code, which moved a cell's atoms by up to 0.18 Å. The density, the neighbours, the spectrum and HSE06's levels are our DFT code's, of the cells as it left them. The moduli, the formation energy and any dielectric constant are VASP's, of the cells as VASP had left them. A cell counts as relaxed if no force is over 0.15 eV/Å. A learned potential proposes how the ions follow a strain or a field, and directions in which it slides are pinned. That can leave one cell's modulus a fifth too high. The moduli are Voigt's averages, an upper bound. Neighbours are counted within 0.4 Å of the sum of their covalent radii but not across four-membered rings, and their means are over the atoms. The mean bond length averages each kind of bond's median. The formation energy is from the elements' crystals and molecules, whose runs had their own cutoff and k-meshes, with no correction. The electrons' responses are plain r²SCAN's. The spectrum is our DFT code's, of independent electrons on a 2×2×2 mesh, with the empty bands raised by HSE06's shift. Tauc's line is fitted where α is 100,000 to 400,000 per cm. The index is at 1550 nm, from that spectrum alone. The index leaves out the defects' absorption, below the Tauc gap or under 0.25 eV in r²SCAN. From that cut up to the foot of the range of Tauc's fit, or to 0.2 eV above the cut if that is higher, ε₂ is capped by a curve of Tauc's form, (1 − cut/E)², which is scaled to meet the spectrum there, so that ε₂ falls to zero with no step. That shape is a choice. The index's standard error holds the cut and the cap still. A nearly gapless cell's index can be a fifth from the others'. The gap between a cell's HSE06 levels is left out where its gap at Γ in r²SCAN+rVV10 is under 0.25 eV, as such a cell may have a lower state with spin. In plain r²SCAN the mean gap of the cells whose HSE06 gaps are given is 0.55 eV at Γ, but 0.47 eV on the spectrum's mesh, so a gap at Γ can overstate a cell's band gap.", "check_against_measurements": {"summary": "Against measurements on chalcogenide films and glasses, this method's mean error, and its root-mean-square error in a change, were: density 3% low and 4% (32 cases, and 1 with no value); Young's modulus 14% low and 20% (32 cases); index 7% high and 11% (18 cases); dielectric constant κ 4% high and 24% (8 cases, and 2 with no value); Tauc gap 22% low and 29% (27 cases). Over amorphous materials of all sorts, they were 1% high and 2% for 50 bond lengths, and 1% high and 13% for 53 coordination numbers. Between like materials the Tauc gap did no better than predicting no change. There were too few cases to judge dielectric constant κ. No formation energy or thermal conductivity was compared. The check didn't have the cap on the spectrum, or our DFT code's relaxation, spectra and levels, so the errors with those are untested.", "properties": {"density": {"bar": "met", "least_change_taken_as_resolved": "10%"}, "Young's modulus": {"bar": "missed, with an error in a change of 20%, against a bar of 13% and 44% for predicting no change", "least_change_taken_as_resolved": "22%"}, "refractive index": {"bar": "missed, with an error in a change of 11%, against a bar of 3.5% and 22% for predicting no change", "least_change_taken_as_resolved": "13%"}, "mean bond length": {"bar": "missed, with an error in a change of 2.7% among films, against a bar of 2% and 22% for predicting no change", "least_change_taken_as_resolved": "4%"}, "mean coordination number": {"bar": "missed, with an error in a change of 13% (15% among films), against a bar of 10% and 69% for predicting no change", "least_change_taken_as_resolved": "17%"}}, "failed": {"Tauc gap, between like materials": "an error in a change of 29%, against a bar of 9% and 24% for predicting no change"}}, "density_g_per_cm3": {"mean": 5.359, "standard_error": 0.043, "cells": 6}, "youngs_modulus_gpa": null, "refractive_index": {"mean": 4.224, "standard_error": 0.102, "cells": 6}, "static_dielectric_constant": {"mean": 23.439, "standard_error": 0.666, "cells": 2}, "tauc_gap_ev": {"mean": 0.678, "standard_error": 0.029, "cells": 6}, "mean_coordination": {"mean": 2.717, "standard_error": 0.012, "cells": 6}, "mean_bond_length_angstrom": {"mean": 2.657, "standard_error": 0.006, "cells": 6}, "formation_energy_ev_per_atom": {"mean": 0.055, "standard_error": 0.004, "cells": 6}, "reuss_lower_bound_on_youngs_modulus_gpa": null, "neighbours": {"As": {"As": {"number": 0.643, "median_distance_angstrom": 2.499}, "Ge": {"number": 0.869, "median_distance_angstrom": 2.49}, "Sb": {"number": 0.071, "median_distance_angstrom": 2.661}, "Te": {"number": 1.429, "median_distance_angstrom": 2.64}}, "Ge": {"As": {"number": 0.507, "median_distance_angstrom": 2.49}, "Ge": {"number": 0.222, "median_distance_angstrom": 2.483}, "Te": {"number": 2.979, "median_distance_angstrom": 2.634}}, "Sb": {"As": {"number": 0.167, "median_distance_angstrom": 2.661}, "Ge": {"number": 0.028, "median_distance_angstrom": 2.769}, "Sb": {"number": 0.056, "median_distance_angstrom": 2.96}, "Te": {"number": 2.972, "median_distance_angstrom": 2.89}}, "Te": {"As": {"number": 0.357, "median_distance_angstrom": 2.64}, "Ge": {"number": 1.277, "median_distance_angstrom": 2.634}, "Sb": {"number": 0.318, "median_distance_angstrom": 2.89}, "Te": {"number": 0.208, "median_distance_angstrom": 2.825}}}, "spectrum": {"note": "Near and below the gap it includes the defect states that so fast a quench leaves. There one cell's transition can dominate, and so coarse a mesh can exaggerate it.", "photon_energy_ev": [0.2, 0.7, 1.2, 1.7, 2.2, 2.7, 3.2, 3.7], "epsilon_2": [0.0, 2.394, 6.396, 11.037, 14.016, 14.669, 14.458, 13.514]}, "each_cells_hse06_gap_between_levels_at_gamma_ev": [0.847, 0.739, 0.858, null, null, 0.879], "hse06_shift_of_the_spectrum_ev": 0.305, "each_cells_refractive_index": [3.982, 4.282, 4.127, 4.422, 4.562, 3.935], "notes_on_the_results": {"why_null": "Values of youngs_modulus_gpa and reuss_lower_bound_on_youngs_modulus_gpa that aren't known to be sound are left out.", "remarks": ["Cell 1 gave no response to a field. The electrons didn't reach self-consistency.", "Cell 4 gave no response to a field. As VASP had left it, its gap in r²SCAN is under 0.25 eV, which is too narrow for a finite field.", "HSE06's highest filled and lowest empty levels at Γ may be a defect's.", "HSE06's shift is how much further apart it puts the six levels on each side of the gap, on average, than r²SCAN does.", "Tauc's line is fitted to the cells' mean r²SCAN spectrum of independent electrons, raised by HSE06's shift, where α is 100,000 to 400,000 cm⁻¹.", "The cells that have a spectrum have a mean density of 5.359 g/cm³.", "These cells' mean spectrum absorbs at the index's wavelength (α is about 20,000 cm⁻¹, before any cap), so that figure is the real part.", "The index depends on the place and the shape of its cut. With a linear ramp from 0.2 eV below the cut to 0.2 eV above it, in place of the cap, it would be 4.192."]}, "run_times": ["melt and quench on a learned NEP in LAMMPS, and an anneal on PET-MAD-S 1.6, 6 runs (100 atoms): 1,176 to 1,592 s each on 4 vCPUs (AMD EPYC).", "r²SCAN+rVV10 relaxation in our DFT code, 6 runs (100 atoms): 65 to 135 s each on 8 vCPUs (AMD EPYC).", "r²SCAN optical spectrum and HSE06 levels in our DFT code, 6 runs (100 atoms): 132 to 280 s each on 16 vCPUs (AMD EPYC)."]}